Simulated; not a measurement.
{"material": "amorphous Ga₅₄In₂₆Zn₂₀ oxide", "nominal_atomic_percent": {"Ga": 22.5, "In": 10.83, "O": 58.33, "Zn": 8.33}, "how_its_cells_were_made": "The learned potential PET-MAD-S 1.6 cooled 6 melts of about 102 atoms (starting temperature 3000 to 3300 K) at 67 to 73 K/ps, with its pressure corrected to DFT's, to 45% of their starting temperature, and then to 300 K in a few ps. VASP, in r²SCAN+rVV10 without spin, then relaxed each glass's atoms and volume at 0 K. Springs kept the hot anions from pairing. So fast a quench leaves more disorder than a real glass has, and the composition may really crystallise or unmix.", "cell": "Number 3 of 6. One cell's values scatter about the glass's.", "atoms_in_the_cell": {"Ga": 23, "In": 11, "O": 59, "Zn": 8}, "structure": {"method": "A learned potential's quench, last relaxed in r²SCAN+rVV10 by our DFT code.", "cubic_cell_side_angstrom": 10.673, "positions_angstrom": {"Ga": [[4.34, 10.65, 10.43], [5.59, 5.69, 3.44], [7.52, 1.97, 5.98], [3.39, 3.47, 3.29], [7.68, 9.87, 1.28], [5.44, 7.83, 1.25], [2.58, 1.12, 6.08], [8.12, 6.64, 1.75], [9.81, 9.18, 9.66], [0.76, 10.58, 4.18], [8.94, 6.86, 7.54], [6.37, 4.16, 8.16], [3.45, 0.45, 2.91], [1.39, 6.17, 7.61], [6.38, 8.52, 9.27], [5.32, 0.83, 7.49], [2.51, 5.84, 1.5], [9.56, 1.22, 1.79], [6.31, 1.97, 2.95], [2.15, 3.33, 8.3], [0.23, 3.65, 2.02], [6.2, 10.03, 4.33], [3.37, 8.75, 7.01]], "In": [[7.49, 1.1, 9.33], [4.4, 2.92, 0.2], [1.56, 0.94, 10.55], [9.39, 3.93, 8.03], [4.36, 6.15, 9.27], [0.25, 8.49, 2.18], [7.58, 3.99, 0.59], [0.42, 5.96, 4.35], [6.03, 6.98, 6.34], [0.04, 2.69, 4.86], [3.15, 8.22, 3.94]], "O": [[10.57, 0.17, 9.5], [4.61, 8.11, 8.34], [4.29, 4.72, 4.31], [4.23, 7.7, 5.67], [5.98, 7.02, 10.37], [7.84, 5.23, 7.55], [3.57, 4.32, 1.63], [6.21, 2.54, 7.26], [7.91, 3.18, 9.31], [0.39, 2.83, 8.29], [2.73, 10.04, 9.82], [0.87, 5.07, 1.02], [10.08, 1.14, 3.66], [7.32, 7.75, 7.76], [3.54, 0.98, 1.13], [3.15, 6.95, 0.19], [2.7, 2.48, 9.77], [7.2, 2.78, 4.31], [9.05, 3.18, 6.08], [4.54, 9.76, 3.57], [1.75, 6.88, 2.96], [4.48, 2.0, 3.43], [10.38, 5.88, 8.44], [9.71, 8.7, 7.81], [5.07, 5.32, 7.3], [7.15, 8.2, 2.06], [8.64, 5.81, 0.21], [6.89, 5.31, 2.19], [6.22, 0.55, 5.75], [0.27, 8.03, 10.67], [5.47, 4.37, 9.78], [5.21, 1.32, 9.47], [2.07, 9.18, 5.6], [5.58, 9.51, 0.41], [9.55, 7.01, 2.88], [0.7, 0.98, 6.11], [2.95, 2.85, 6.69], [9.9, 4.4, 3.82], [1.72, 5.51, 5.94], [10.4, 9.06, 4.41], [8.51, 0.85, 7.33], [6.97, 0.21, 2.89], [6.9, 6.01, 4.73], [6.11, 2.74, 1.33], [3.7, 0.04, 7.06], [9.78, 6.87, 5.84], [1.56, 3.64, 3.52], [9.15, 3.11, 1.67], [2.52, 5.12, 8.61], [1.9, 9.72, 2.72], [1.87, 7.9, 7.93], [4.54, 7.03, 2.64], [0.65, 1.87, 1.4], [8.05, 9.07, 10.17], [9.59, 9.97, 1.65], [2.3, 1.05, 4.26], [8.03, 0.92, 0.59], [6.45, 10.19, 8.29], [7.22, 8.78, 5.25]], "Zn": [[2.11, 8.26, 9.88], [0.34, 8.64, 6.32], [3.61, 4.7, 6.11], [8.1, 4.48, 4.53], [7.87, 9.65, 6.95], [10.47, 6.07, 10.46], [10.41, 0.98, 7.77], [8.72, 7.96, 4.42]]}}, "density": {"method": "The volume that VASP's r²SCAN+rVV10 gave after the learned potential's quench.", "known_error": "It was 4% from the measured density (root mean square) in 45 oxide glasses and dense films.", "g_per_cm3": 5.92}, "thermal_conductivity": {"method": "Calculated by the harmonic theory of Allen and Feldman, in r²SCAN+rVV10 without spin, by our plane-wave PAW DFT code. That relaxed the cell's atoms again at its volume, to 0.003 eV/Å, and found its force constants by perturbation theory, at 500 eV and Γ. They were interpolated to 4×4×4 wavevectors, with the long-ranged forces of the Born charges. A mode's diffusivity sums its couplings to the others by the heat flux, and we gave that sum's delta function a Gaussian's standard deviation of 1 meV, which is four spacings of the lower half of the modes. The modes have Bose–Einstein statistics, and the structure is frozen at every temperature. Anharmonicity, the long free paths of sound waves, any electrons' heat and a film's interfaces are left out.", "known_error": "It usually reads low, and it failed its check on films. For about 55 bulk oxide glasses at room temperature, it gave a median 0.8 of the measured value, and 0.65 to 1.1 for eight in ten. About a quarter of those were measured as diffusivities, which we multiplied by our own heat capacities. For 19 oxide and nitride films the median was 0.8 too, but that range was 0.5 to 1.6, and it predicted the changes between one laboratory's films no better than assuming none. In–Zn and In–Ga–Zn oxides read 0.45 to 0.75, and no oxide of Hf or Zr could be checked. Other temperatures are nearly unchecked, and the cold values can be much lower still, as Si₃N₄'s was at 100 K.", "at_300_k_w_per_m_k": 0.842, "along_x_y_and_z_at_300_k_w_per_m_k": [0.872, 0.871, 0.783], "by_temperature_w_per_m_k": {"100 K": 0.471, "150 K": 0.623, "200 K": 0.724, "250 K": 0.793, "300 K": 0.842, "400 K": 0.901, "500 K": 0.934, "600 K": 0.953}}, "dielectric_response": {"method": "Perturbation theory in r²SCAN+rVV10 by our DFT code, on a shifted 2×2×2 mesh, with the ions' part from the harmonic modes at Γ. One soft mode can dominate that part in a cell.", "known_error": "These weren't themselves checked against measurements. In 356 oxide cells both constants were a median 2% above those of a method in VASP, whose static constant erred by about 25% against measured oxides. That one was 1.6 to 1.8 times too high for five of nine films with much La or Zr, and only 0.4 to 0.6 of the four highest measured constants, those of Nb₂O₅, SrTa₂O₆, LaLuO₃ and a bismuth borate.", "electronic_dielectric_constant": 3.98, "static_dielectric_constant": 13.2, "mean_born_charges_e": {"Ga": 2.97, "In": 3.25, "O": -2.06, "Zn": 2.16}}, "run_times": ["r²SCAN+rVV10 relaxation, perturbation theory with a field and Allen–Feldman sums in our DFT code (101 atoms): 665 s on 16 vCPUs (AMD EPYC)."]}